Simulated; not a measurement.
{"formula": "YBiOSe2", "space_group": "P4/nmm", "property": "large polarons", "method": {"name": "r²SCAN+rVV10, by Fröhlich's model and Feynman's solution of it, from the band masses, the Born charges and the vibrations at Γ, with the response to a field in r²SCAN", "program": "dft", "known_error": "In our tests on six simple semiconductors and halides, the electrons' coupling lay within 20% of the value that follows from measurements in five (listed by Devreese, arXiv:cond-mat/0004497) and was half of it in CuCl (whose measured phonon we took from memory), and holes, edges of d or f bands and compounds of Pb, Bi or Po weren't tested."}, "notes": ["Spin–orbit coupling is left out. Where an edge is made of the levels of Bi or Se, other than s levels, it can change that carrier's mass severalfold, and the other values change with the mass.", "Masses are in electron masses, at the polar phonons' energy from each band edge, and α is the Fröhlich coupling. The model leaves out short-range forces, which can trap a carrier whatever its α.", "Here k is in the reciprocal vectors of the cell that is given.", "The remaining notes are on the crystal's structure and ground state.", "The ground state's two gaps alone don't show whether spin–orbit coupling has inverted the bands.", "Without spin–orbit coupling, the gap in r²SCAN+rVV10 of a compound of Pb, Bi or Po can be far wider than the real one, as it is in PbTe and Bi₂Te₃.", "With spin–orbit coupling a gap in r²SCAN+rVV10 is usually too narrow, unless the bands are inverted, so it needn't be nearer the real one than the gap without."], "caution": "Some of these results are doubtful; see the notes after them.", "values": {"electron_frohlich_coupling": null, "electron_polaron_binding_meV": null, "electron_polaron_mass_m_e": null, "hole_frohlich_coupling": null, "hole_polaron_binding_meV": null, "hole_polaron_mass_m_e": null, "mean_longitudinal_polar_phonon_meV": null}, "structure": {"origin_choice": 2, "cell": {"a": 3.99, "c": 14.658}, "sites": [["Y", "2c", 0.25, 0.25, 0.0733], ["Bi", "2c", 0.25, 0.25, 0.6404], ["O", "2a", 0.75, 0.25, 0], ["Se", "2c", 0.25, 0.25, 0.4014], ["Se", "2c", 0.25, 0.25, 0.8208]], "relaxed_in": "r²SCAN+rVV10", "starting_structure": "a calculated one from the Alexandria database"}, "ground_state": {"method": "r²SCAN+rVV10", "program": "dft", "energy_above_hull_meV_per_atom": 56, "magnetic_order": "none"}, "notes_on_the_results": {"notes": ["A polar vibration is so soft that the coupling depends on small errors in the forces. The lowest polar one lies at 24 cm⁻¹, and its kinetic energy is 43% Se, 35% Y and 16% Bi. Adding (2.5 meV)² to the square of each vibration's energy changes the coupling by more than our limit of 8%.", "ε∞ is 14.75 and ε₀ is 94.6, and 1/ε∞ − 1/ε₀, as a mean over directions, is 0.0582. The longitudinal polar modes that screen most lie between 10 and 46 meV. One mean stands for them only roughly. Of all this, only ε∞ counts as a value.", "Electrons, at a point near k = (0.45, 0, 0): the conductivity mass is 0.18, and α uses ⟨√m⟩² = 0.21. Summed over the polar modes, α is 0.78, and with a mean phonon of 21 meV the length √(ħ/2mω) is 29.3 Å. The polaron is bound by 16.3 meV, and its mass is 0.21. With the band's anisotropy, the coupling is taken to add to the polaron's mass as α = 0.93 would in a round band. By direction and band, the masses run from about 0.11 to 1.1 or more, so one mass stands for them only roughly. None of these numbers for the electrons counts as a value, since they rest on that soft vibration.", "Holes, at a point near k = (0.46, 0, 0.5): the conductivity mass is 0.17, and α uses ⟨√m⟩² = 0.22. Summed over the polar modes, α is 0.80, and with a mean phonon of 21 meV the length √(ħ/2mω) is 28.9 Å. The polaron is bound by 16.8 meV, and its mass is 0.20. With the band's anisotropy, the coupling is taken to add to the polaron's mass as α = 1.10 would in a round band. By direction and band, the masses run from about 0.079 to 1.8 or more, so one mass stands for them only roughly. None of these numbers for the holes counts as a value, since they rest on that soft vibration, and since in r²SCAN+rVV10 another valley at a point near k = (0.46, 0, 0), or a flat stretch of the band, lies within 0.05 eV of their edge, and the model leaves that out.", "With so narrow a calculated gap, ε∞ and a light band's mass can be far off, and the polarons' values with them."]}, "run_times": {"this_property": ["r²SCAN+rVV10 finite-difference Γ-point phonons with their ground state, 2 runs (10 atoms): 78 s (128 k-points) and 2.4 min (392 k-points) on 16 vCPUs (Intel Xeon).", "r²SCAN DFPT permittivity and Born charges with their ground state (10 atoms, 128 k-points, 1,024-point k-mesh for the density and further k-points of its own for the field's response): 46 s on 16 vCPUs (Intel Xeon).", "r²SCAN+rVV10 single point with band energies, 2 runs (10 atoms, 128 k-points, bands at 99 k-points): 12 to 23 s each on 16 vCPUs (Intel Xeon).", "r²SCAN+rVV10 single point with band energies, 6 runs (10 atoms, 128 k-points): from 16 s (bands at 1 k-point) to 19 s (bands at 14 k-points) on 4 vCPUs (Intel Xeon), summing to 1.7 min.", "Together these used 87 vCPU-minutes."]}}